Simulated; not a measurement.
{"formula": "Ba8Au2S", "space_group": "C2/m", "property": "electric field gradients and quadrupole couplings", "method": {"name": "r²SCAN", "program": "dft", "known_error": "These runs use the DFT code's usual PAW data, as the ground state did."}, "notes": ["The gradients are for atoms at rest. Vzz is the tensor's principal value of largest size. A coupling is the size of eQVzz/h, for the isotope's tabulated quadrupole moment Q (Stone, IAEA, INDC(NDS)-0833, 2021). A site's number counts its element's sites in the structure's order.", "Spin–orbit coupling is left out, which can move the gradients at and beside Au. In our tests it moved some heavy elements' by next to nothing, and Bi's in Bi₂Se₃ by over half.", "The gradients are those of the magnetic state, whose order, uneven filling of the orbitals or slight distortion can give a site a gradient or an asymmetry that the structure's symmetry forbids. Where it makes a site's atoms differ, the largest is given. An NQR line leaves out the hyperfine field of that order, which would split it.", "The remaining notes are on the crystal's structure and ground state.", "r²SCAN can give a metal moments that are too large, or that the real one lacks, and can choose the wrong order."], "caution": "Some of these results are doubtful; see the notes after them.", "values": {"sites": {"Ba1": {"Vzz_1e21_V_per_m2": -14.2, "asymmetry": 0.18, "isotope": "137Ba", "quadrupole_coupling_size_MHz": 80.9, "highest_NQR_line_MHz": 40.7}, "Ba2": {"Vzz_1e21_V_per_m2": 3.09, "asymmetry": 0.97, "isotope": "137Ba", "quadrupole_coupling_size_MHz": 17.6, "highest_NQR_line_MHz": 10.1}, "Ba3": {"Vzz_1e21_V_per_m2": -11.5, "asymmetry": 0.13, "isotope": "137Ba", "quadrupole_coupling_size_MHz": 65.7, "highest_NQR_line_MHz": 32.9}, "Au": {"Vzz_1e21_V_per_m2": -6.17, "asymmetry": 0.22, "Vzz_axis": "along c (towards a neighbouring Ba)", "isotope": "197Au", "quadrupole_coupling_size_MHz": 81.6, "highest_NQR_line_MHz": 41.1}, "S": {"Vzz_1e21_V_per_m2": -0.95, "asymmetry": 0.25, "isotope": "33S", "quadrupole_coupling_size_MHz": 1.6, "highest_NQR_line_MHz": 0.808}}}, "structure": {"cell": {"a": 14.749, "b": 11.059, "c": 6.91, "beta": 90.43}, "sites": [["Ba", "4i", 0.1731, 0, 0.7457], ["Ba", "4i", 0.3852, 0, 0.2618], ["Ba", "8j", 0.1009, 0.2051, 0.2398], ["Au", "4i", 0.3943, 0, 0.7634], ["S", "2a", 0, 0, 0]], "relaxed_in": "r²SCAN", "starting_structure": "a calculated one from the Alexandria database"}, "ground_state": {"method": "r²SCAN", "program": "dft", "energy_above_hull_meV_per_atom": 72, "magnetic_order": "ferromagnetic", "kind_of_order_is_decided_in_this_method": false}, "notes_on_the_results": {"notes": ["At Au, a coarser mesh of k-points changes the gradient by 5%.", "By Löwdin's projections in the DFT code, Au's d orbitals hold 9.71 electrons, and dxy + dx²−y² − (dxz + dyz)/2 − dz² is −0.02, with z along the axis of Vzz. These counts move charge from anions to cations, so they compare only between sites with like neighbours, and to about 0.03 electron. A positive imbalance makes Vzz more positive, but uneven p orbitals, which aren't counted, often outweigh it.", "The gradient at Au is less sure than the known error says. Those of linear gold(I) were 11 to 38% too small, and those of square-planar gold(III) up to 1.9 mm/s off, most of all where the measured one is near zero.", "At Ba1, Ba2, Ba3 and S, a coarser mesh of k-points may change the gradient by up to a quarter, or by 0.04 × 10²¹ V/m² where it is small.", "Where the asymmetry is near 1, Vzz's sign and axis say little."]}, "run_times": {"this_property": ["r²SCAN single point with electric field gradients (11 atoms, 336 k-points, spin-polarised): 5.0 min on 16 vCPUs (Intel Xeon).", "r²SCAN single point with electric field gradients on a coarser k-mesh as a check (11 atoms, 192 k-points, spin-polarised): 1.8 min on 16 vCPUs (Intel Xeon).", "r²SCAN single point, 2 runs (11 atoms, 192 k-points, spin-polarised): 1.7 to 5.8 min each on 16 vCPUs (AMD EPYC).", "Together these used 3.8 vCPU-hours."]}}